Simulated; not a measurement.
{"material": "amorphous Ge₁₂Se₆₄Te₂₄", "family": "infrared chalcogenide glasses", "design": {"base": "Se", "second": "Ge", "second_percent": 12, "third": "Te", "third_percent": 24, "fourth": null, "fourth_percent": 0}, "nominal_atomic_percent": {"Ge": 12.0, "Se": 64.0, "Te": 24.0}, "method": "One cell of this glass, which learned potentials quenched from the melt and DFT then relaxed. One cell's values scatter about the glass's. The melts were cooled under a load, which was chosen to bring six trial glasses near their measured densities. So fast a quench leaves more disorder than a real glass has, and the composition may really crystallise or unmix. VASP then calculated the cells in r²SCAN+rVV10 at one k-point, without spin. A cell counts as relaxed if no force is over 0.15 eV/Å. A learned potential proposes how the ions follow a strain or a field, and directions in which it slides are pinned. That can leave one cell's modulus a fifth too high. The moduli are Voigt's averages, an upper bound. Neighbours are counted within 0.4 Å of the sum of their covalent radii but not across four-membered rings, and their means are over the atoms. The mean bond length averages each kind of bond's median. The formation energy is from the elements' crystals and molecules, whose runs had their own cutoff and k-meshes, with no correction. The electrons' responses are plain r²SCAN's. The spectrum is of independent electrons on a finer mesh, with the empty bands raised by HSE06's shift. Tauc's line is fitted where α is 100,000 to 400,000 per cm. The index is at 1550 nm, from that spectrum alone. The index leaves out the defects' absorption, below the Tauc gap or under 0.25 eV in r²SCAN. A nearly gapless cell's index can be a fifth from the others'.", "check_against_measurements": {"summary": "Against measurements on chalcogenide films and glasses, this method's mean error, and its root-mean-square error in a change, were: density 3% low and 4% (32 cases, and 1 with no value); Young's modulus 14% low and 20% (32 cases); index 7% high and 11% (18 cases); dielectric constant κ 4% high and 24% (8 cases, and 2 with no value); Tauc gap 22% low and 29% (27 cases). Over amorphous materials of all sorts, they were 1% high and 2% for 50 bond lengths, and 1% high and 13% for 53 coordination numbers. Between like materials the Tauc gap did no better than predicting no change. There were too few cases to judge dielectric constant κ. No formation energy or thermal conductivity was compared.", "properties": {"density": {"bar": "met", "least_change_taken_as_resolved": "10%"}, "Young's modulus": {"bar": "missed, with an error in a change of 20%, against a bar of 13% and 44% for predicting no change", "least_change_taken_as_resolved": "22%"}, "refractive index": {"bar": "missed, with an error in a change of 11%, against a bar of 3.5% and 22% for predicting no change", "least_change_taken_as_resolved": "13%"}, "mean bond length": {"bar": "missed, with an error in a change of 2.7% among films, against a bar of 2% and 22% for predicting no change", "least_change_taken_as_resolved": "4%"}, "mean coordination number": {"bar": "missed, with an error in a change of 13% (15% among films), against a bar of 10% and 69% for predicting no change", "least_change_taken_as_resolved": "17%"}}, "failed": {"Tauc gap, between like materials": "an error in a change of 29%, against a bar of 9% and 24% for predicting no change"}}, "atoms_in_the_cell": {"Ge": 12, "Se": 64, "Te": 24}, "density_g_per_cm3": 4.638, "youngs_modulus_gpa": 15.35, "mean_coordination": 2.28, "mean_bond_length_angstrom": 2.473, "formation_energy_ev_per_atom": -0.012, "static_dielectric_constant": 14.567, "refractive_index": 3.065, "tauc_gap_ev": 1.137, "bulk_modulus_gpa": 12.725, "shear_modulus_gpa": 5.909, "electronic_dielectric_constant": 8.903, "hse06_gap_between_levels_at_gamma_ev": 1.202, "failures": [], "structure_from_the_learned_potential": {"cubic_cell_side_angstrom": 14.763, "positions_angstrom": {"Ge": [[1.033, 4.018, 1.752], [13.071, 2.938, 4.006], [6.452, 11.053, 2.755], [13.886, 9.156, 0.79], [0.91, 5.636, 5.126], [2.754, 1.549, 8.309], [4.221, 0.152, 5.499], [13.32, 13.11, 6.407], [5.323, 8.34, 9.622], [7.685, 8.28, 2.673], [14.76, 1.417, 9.737], [10.133, 13.639, 7.85]], "Se": [[1.624, 3.185, 9.578], [6.041, 0.594, 4.039], [4.731, 8.843, 7.419], [9.228, 11.411, 8.144], [12.894, 4.386, 8.486], [6.258, 11.466, 5.078], [2.221, 2.135, 2.529], [0.586, 10.783, 9.469], [10.126, 5.855, 7.148], [5.5, 9.013, 1.965], [11.121, 9.999, 8.214], [10.791, 3.431, 4.508], [1.39, 8.384, 0.867], [4.835, 0.758, 9.092], [6.847, 14.667, 12.412], [5.053, 4.215, 4.045], [6.846, 3.656, 0.707], [2.48, 5.789, 6.899], [9.16, 11.507, 12.946], [13.429, 4.179, 2.021], [10.526, 4.265, 13.479], [5.573, 5.177, 1.957], [13.245, 6.308, 11.973], [5.585, 5.008, 8.221], [2.035, 5.772, 3.017], [13.426, 0.614, 3.552], [14.593, 3.595, 5.709], [10.724, 8.463, 4.414], [14.001, 7.805, 8.271], [10.124, 14.239, 5.56], [14.512, 0.298, 5.656], [0.097, 11.28, 6.067], [7.536, 9.898, 13.469], [2.293, 8.991, 13.546], [8.013, 8.023, 12.089], [12.147, 6.68, 4.328], [13.365, 10.567, 13.668], [13.087, 10.143, 2.794], [1.628, 7.488, 11.902], [4.595, 13.682, 7.555], [4.547, 9.65, 11.48], [8.793, 6.796, 1.162], [12.663, 2.062, 8.656], [5.397, 1.927, 0.118], [14.388, 0.558, 11.863], [11.355, 9.462, 10.478], [7.045, 4.11, 5.229], [12.431, 13.504, 8.606], [7.701, 8.59, 9.843], [3.015, 13.395, 4.095], [12.573, 7.222, 0.535], [0.907, 4.309, 14.161], [9.681, 5.178, 11.488], [8.749, 10.403, 2.806], [7.391, 3.984, 9.473], [1.128, 14.559, 8.378], [11.515, 12.438, 5.019], [7.332, 1.704, 5.63], [7.044, 7.3, 4.762], [4.63, 6.057, 10.085], [3.142, 2.189, 6.055], [2.645, 14.239, 14.274], [11.205, 12.732, 1.346], [8.682, 0.507, 8.796]], "Te": [[10.362, 8.404, 14.722], [10.636, 1.397, 10.992], [11.478, 1.823, 0.764], [14.198, 7.78, 5.473], [0.964, 0.257, 1.356], [3.686, 12.058, 0.268], [8.526, 1.947, 12.83], [2.064, 8.194, 7.795], [8.939, 7.932, 6.428], [6.209, 12.934, 0.992], [3.26, 4.893, 13.389], [4.262, 12.045, 10.696], [11.637, 6.207, 10.101], [3.771, 11.387, 5.527], [8.081, 12.907, 11.08], [9.713, 1.699, 2.951], [4.377, 2.567, 12.596], [9.115, 3.229, 7.823], [9.818, 14.502, 14.736], [14.183, 8.703, 10.894], [13.35, 12.846, 0.044], [1.592, 12.208, 11.31], [0.197, 11.752, 3.534], [12.679, 2.529, 12.577]]}}, "structure_relaxed_by_dft": {"cubic_cell_side_angstrom": 14.763, "positions_angstrom": {"Ge": [[1.034, 3.98, 1.682], [13.058, 2.999, 3.996], [6.404, 10.901, 2.702], [13.859, 9.226, 0.87], [0.963, 5.679, 5.041], [2.867, 1.629, 8.318], [4.249, 0.202, 5.5], [13.357, 13.163, 6.457], [5.377, 8.214, 9.583], [7.744, 8.17, 2.71], [0.142, 1.608, 9.795], [10.173, 13.628, 7.817]], "Se": [[1.867, 3.292, 9.669], [6.043, 0.581, 3.968], [4.776, 8.856, 7.405], [9.164, 11.425, 7.906], [13.143, 4.315, 10.33], [6.24, 11.473, 4.993], [2.12, 2.029, 2.435], [0.848, 10.87, 9.36], [10.266, 5.676, 6.994], [5.475, 8.791, 2.101], [11.094, 10.095, 8.068], [10.773, 3.585, 4.405], [1.327, 8.381, 0.855], [4.945, 0.783, 9.039], [6.952, 14.578, 12.311], [5.215, 4.126, 4.012], [6.879, 2.968, 0.748], [2.507, 5.764, 6.846], [9.148, 11.436, 13.105], [13.438, 4.154, 1.962], [10.307, 4.612, 13.281], [5.968, 4.822, 1.893], [12.699, 6.898, 12.201], [5.62, 4.986, 7.94], [2.22, 5.573, 3.005], [13.346, 0.657, 3.659], [14.413, 3.83, 5.767], [10.766, 8.436, 4.366], [14.073, 7.92, 8.35], [10.19, 14.318, 5.549], [14.482, 0.397, 5.76], [0.164, 11.358, 6.14], [7.372, 9.921, 13.391], [2.171, 8.906, 13.472], [7.986, 8.031, 12.117], [12.207, 6.698, 4.317], [13.242, 10.479, 13.674], [13.081, 10.395, 2.8], [1.494, 7.42, 11.752], [4.636, 13.71, 7.526], [4.472, 9.382, 11.46], [8.806, 6.724, 1.112], [12.966, 2.587, 8.768], [5.087, 1.659, 14.759], [14.269, 0.856, 11.891], [11.053, 9.444, 10.327], [7.105, 3.993, 5.346], [12.413, 13.477, 8.649], [7.732, 8.585, 9.836], [3.028, 13.502, 4.051], [12.577, 7.24, 0.709], [0.929, 4.519, 14.136], [9.463, 5.202, 11.218], [8.735, 10.349, 2.674], [7.374, 3.981, 9.299], [1.187, 14.68, 8.464], [11.584, 12.505, 5.019], [7.498, 1.56, 5.512], [7.112, 7.315, 4.869], [4.714, 5.918, 9.936], [3.183, 2.248, 6.04], [2.428, 14.029, 14.265], [11.132, 12.688, 1.315], [8.774, 0.428, 8.965]], "Te": [[10.384, 8.379, 0.042], [10.754, 1.2, 11.225], [11.358, 1.687, 0.765], [14.322, 7.864, 5.29], [0.791, 0.125, 1.367], [3.383, 11.865, 0.41], [8.426, 2.049, 12.496], [2.191, 8.171, 7.732], [9.056, 7.748, 6.492], [5.996, 12.685, 0.867], [3.337, 5.005, 13.499], [4.5, 11.861, 10.842], [11.408, 6.772, 10.095], [3.75, 11.429, 5.393], [8.235, 12.781, 11.107], [9.606, 1.818, 2.969], [4.219, 2.617, 12.537], [9.207, 2.989, 7.898], [9.646, 14.386, 0.061], [14.354, 8.905, 10.747], [13.191, 12.835, 14.598], [1.834, 12.238, 11.274], [0.286, 11.86, 3.611], [12.425, 2.898, 12.7]]}}, "run_times": ["melt and quench on a learned NEP in LAMMPS, and an anneal on PET-MAD-S 1.6, 6 runs (100 atoms): 1,161 to 1,332 s each on 4 vCPUs (AMD EPYC).", "r²SCAN+rVV10 relaxation in VASP, 6 runs (100 atoms): 588 to 2,701 s each on 16 vCPUs (AMD EPYC, Intel Xeon).", "r²SCAN response to a field in VASP, 3 runs (100 atoms): 1,121 to 2,025 s each on 16 vCPUs (AMD EPYC, Intel Xeon).", "r²SCAN+rVV10 force constants in VASP, 3 runs (100 atoms): 670 to 948 s each on 16 vCPUs (AMD EPYC, Intel Xeon).", "r²SCAN+rVV10 elastic constants in VASP, 6 runs (100 atoms): 980 to 1,938 s each on 16 vCPUs (AMD EPYC).", "HSE06 levels in VASP, 4 runs (100 atoms): 213 to 314 s each on 16 vCPUs (AMD EPYC, Intel Xeon).", "r²SCAN optical spectrum in VASP, 4 runs (100 atoms): 364 to 820 s each on 16 vCPUs (AMD EPYC, Intel Xeon).", "r²SCAN response to a field in VASP, with no result: 178 s on 16 vCPUs (AMD EPYC)."]}